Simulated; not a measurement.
{"formula": "Sr3Rh2P", "space_group": "R-3c", "property": "relaxed structure and formation energy", "method": {"name": "r²SCAN", "program": "dft", "known_error": "On alloys and other crystals with few anions or none in our tests, it missed measured formation enthalpies by 0.05 eV per atom and volumes by 1.5% on average. Its competing phases and elements may have used any of our builds. Put on one zero, their energies agreed within 0.13 meV per atom in nine of ten, but about one magnetic run in fifty ended in another state."}, "notes": ["A learned potential took the relaxation's first steps, and DFT finished it. No distortion of lower symmetry was looked for, except any that an order of spins or orbitals brings, so the crystal may be unstable against one.", "The hull is built from a list of measured and predicted phases of these elements, in the same method. Most of those were relaxed by a learned potential and then loosely by DFT, which in a few left the potential's cell as it was.", "In our tests the cohesive energies of 22 transition metals missed by 0.4 eV per atom on average, and a compound carries its elements' errors in proportion.", "The states at the Fermi level are averaged over about 0.1 eV.", "The formation energy is relative to fcc Sr (ferromagnetic in r²SCAN, unlike the real metal; the moments lower that metal by about 8 meV per Sr atom), fcc Rh and black P (measured enthalpies usually start from red P or else from white P, which lies higher).", "Our list of phases has no other structure of this formula, so none was compared."], "values": {"formation_energy_eV_per_atom": -0.663, "energy_above_hull_meV_per_atom": 17, "cohesive_energy_eV_per_atom": 3.94, "band_gap_eV": 0.0, "states_at_fermi_level_per_eV_per_atom": 0.5, "unenhanced_sommerfeld_coefficient_mJ_per_K2_per_mol_of_atoms": 1.17, "density_g_per_cm3": 5.17, "volume_Å3_per_atom": 26.76, "magnetic_order": "none", "dimensions_of_bonding": 3, "is_polar": false, "nearest_neighbours_Å": {"Rh–P": 2.23, "Sr–Rh": 3.16}, "neighbours": {"Sr": "4 Rh (2 at 3.16 and 2 at 3.18 Å), 2 P at 3.21 Å and 6 Sr (2 at 3.74 and 4 at 3.80 Å)", "Rh": "1 P at 2.23 Å, 1 Rh at 2.61 Å (P–Rh–Rh 180°) and 6 Sr (3 at 3.16 and 3 at 3.18 Å)", "P": "2 Rh at 2.23 Å (180° apart) and 6 Sr at 3.21 Å [PRh₂Sr₆ cube]"}, "lowest_mixture_of_other_formulas": [{"formula": "SrRhP", "space_group": "P2_13", "share_of_atoms": 0.5, "formation_energy_eV_per_atom": -1.155, "structure_is_by_analogy": true}, {"formula": "Sr5Rh2", "space_group": "C2/c", "share_of_atoms": 0.438, "formation_energy_eV_per_atom": -0.195, "structure_is_from": "Alexandria"}, {"formula": "SrRh2", "space_group": "Fd-3m", "share_of_atoms": 0.062, "formation_energy_eV_per_atom": -0.278, "structure_is_from": "the Materials Project"}], "energy_above_that_mixture_meV_per_atom": 17}, "structure": {"cell": {"a": 8.872, "c": 14.131}, "sites": [["Sr", "18e", 0.327, 0, 0.25], ["Rh", "12c", 0, 0, 0.1576], ["P", "6b", 0, 0, 0]], "relaxed_in": "r²SCAN", "before_relaxation": {"source": "a calculated one from the Open Quantum Materials Database", "space_group": "R-3c", "cell": {"a": 8.899, "c": 14.286}, "sites": [["Sr", "18e", 0.3267, 0, 0.25], ["Rh", "12c", 0, 0, 0.1574], ["P", "6b", 0, 0, 0]]}}, "notes_on_the_results": {"notes": ["No lower state came from starting with parallel or opposed spins."]}, "run_times": {"relaxation_and_ground_state": ["The learned potential PET-MAD, first guess at the structure, which DFT may not use (12 atoms): 13 s on 4 vCPUs (Intel Xeon).", "r²SCAN single point, 10 runs (12 atoms): from 11 s (112 k-points, light settings) to 47 s (5×5×5 k-mesh, spin-polarised, light settings) on 4 vCPUs (Intel Xeon), summing to 4.2 min.", "r²SCAN single point, 3 runs (spin-polarised, light settings): from 6 s (12 atoms, 5×5×5 k-mesh) to 21 s (24 atoms, 4×4×4 k-mesh) on 16 vCPUs, summing to 38 s.", "r²SCAN relaxation (12 atoms, 175 k-points, 5 steps): 13 s on 16 vCPUs (Intel Xeon).", "r²SCAN single point with band energies (12 atoms, 175 k-points, bands at 95 k-points): 9 s on 16 vCPUs (AMD EPYC).", "Together these used 34 vCPU-minutes."]}}